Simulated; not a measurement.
{"formula": "LuSc(BO3)2", "space_group": "R-3", "property": "spin–orbit splittings at the band edges", "method": {"name": "r²SCAN with spin–orbit coupling", "program": "dft", "known_error": "In our tests on 11 semiconductors with no atom heavier than tellurium, r²SCAN's split-off energies were typically 5% under the measured ones (in Carrier and Wei, arXiv:cond-mat/0403409), while its gaps are usually too narrow, and its spin splittings have had only one test against measurement (Sakano et al., arXiv:1205.3005)."}, "notes": ["The bands, and so the gap, were made self-consistent with spin–orbit coupling, with no atom moved.", "The crystal has an inversion, which with time reversal keeps every level twofold, so no band's spins are split.", "r²SCAN puts lutetium's filled 4f level too high, so it may form the valence top here or mix into it, where a real crystal's doesn't.", "Coordinates of k are in the reciprocal axes of the conventional cell.", "The remaining notes are on the crystal's structure and ground state.", "The gap in r²SCAN is typically 20 to 30% too narrow, by our tests."], "structure": {"cell": {"a": 4.838, "c": 15.722}, "sites": [["Lu", "3a", 0, 0, 0], ["Sc", "3b", 0, 0, 0.5], ["B", "6c", 0, 0, 0.2465], ["O", "18f", 0.0131, 0.291, 0.2475]], "relaxed_in": "r²SCAN", "starting_structure": "a calculated one from the Materials Project"}, "values": {"r²SCAN_gap_without_the_coupling_eV": 5.03, "r²SCAN_gap_with_the_coupling_eV": 4.98, "valence_top_at": "zone-boundary point k = (0, 0.5, 1)", "conduction_bottom_at": "zone-boundary point k = (0, 0.5, 1)", "valence_spin_splitting_meV": 0, "valence_spin_splitting_coefficient_α_eV_Å": 0, "conduction_spin_splitting_meV": 0, "conduction_spin_splitting_coefficient_α_eV_Å": 0}, "ground_state": {"method": "r²SCAN", "program": "dft", "energy_above_hull_meV_per_atom": 4, "magnetic_order": "none"}, "notes_on_the_results": {"notes": ["Without the coupling, neither edge is a threefold level that lies clear of the other bands, so no split-off energy is given."]}, "run_times": {"this_property": ["r²SCAN+SOC single point with band energies (10 atoms, 98 k-points, with a search for the band edges over many further k-points): 7 s on 16 vCPUs (Intel Xeon)."]}}